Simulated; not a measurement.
{"formula": "FrHCl2", "space_group": "Immm", "property": "electric field gradients and quadrupole couplings", "method": {"name": "r²SCAN+rVV10", "program": "dft", "known_error": "In our tests on 74 crystals, 83 quadrupole couplings of various elements lay typically 10% from the measured ones, and within 25% four times in five, though small ones can be far off."}, "notes": ["The gradients are for atoms at rest. Vzz is the tensor's principal value of largest size. A coupling is the size of eQVzz/h, for the isotope's tabulated quadrupole moment Q (Stone, IAEA, INDC(NDS)-0833, 2021).", "We haven't compared a gradient at Fr with measurement, so the known error doesn't cover it.", "Our tests had no ²H.", "The values leave out spin–orbit coupling.", "The remaining notes are on the crystal's structure and ground state.", "Nearly all the compounds of Fr from which the hull is built are copies of like elements' compounds, so a missing competing phase is likelier than usual.", "The gap of a halide in r²SCAN+rVV10 is typically 25 to 35% too narrow, by our tests."], "values": {"sites": {"Fr": {"Vzz_1e21_V_per_m2": -5.38, "asymmetry": 0.58}, "H": {"Vzz_1e21_V_per_m2": 0.52, "asymmetry": 0.17, "isotope": "2H", "quadrupole_coupling_size_MHz": 0.036, "highest_NQR_line_MHz": 0.029}, "Cl": {"Vzz_1e21_V_per_m2": 13.2, "asymmetry": 0.03, "Vzz_axis": "along c (towards a neighbouring H)", "isotope": "35Cl", "quadrupole_coupling_size_MHz": 26.0, "highest_NQR_line_MHz": 13.0}}}, "structure": {"cell": {"a": 6.035, "b": 6.609, "c": 6.938}, "sites": [["Fr", "2a", 0, 0, 0], ["H", "2d", 0.5, 0, 0.5], ["Cl", "4j", 0.5, 0, 0.2761]], "relaxed_in": "r²SCAN+rVV10", "starting_structure": "a guess, made by putting other elements into another crystal's structure, with its cell estimated from like compounds, by learned potentials and a fit to DFT's volumes"}, "ground_state": {"method": "r²SCAN+rVV10", "program": "dft", "energy_above_hull_meV_per_atom": 21, "magnetic_order": "none"}, "notes_on_the_results": {"notes": ["By Löwdin's projections, Cl's p orbital along the axis of Vzz holds 1.64 electrons, and the two across it 1.96 each on average. These counts move charge from anions to cations, so they compare only between sites with like neighbours, and to about 0.03 electron. In our tests such counts followed large changes of a gradient, but not always those of about 10%."]}, "run_times": {"this_property": ["r²SCAN+rVV10 single point with electric field gradients (4 atoms, 288 k-points): 16 s on 4 vCPUs (Intel Xeon).", "r²SCAN+rVV10 single point (4 atoms, 288 k-points): 25 s on 4 vCPUs (Intel Xeon).", "Together these used 2.7 vCPU-minutes."]}}